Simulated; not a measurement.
{"formula": "Cu3SbS4", "space_group": "P-43m", "property": "relaxed structure and formation energy", "method": {"name": "r²SCAN", "program": "dft", "known_error": "On compounds other than oxides and halides in our tests, it missed measured formation enthalpies by 0.06 eV per atom and volumes by 1.6% on average. Its competing phases and elements may have used any of our builds. Put on one zero, their energies agreed within 0.13 meV per atom in nine of ten, but about one magnetic run in fifty ended in another state."}, "notes": ["A learned potential took the relaxation's first steps, and DFT finished it. No distortion of lower symmetry was looked for, except any that an order of spins or orbitals brings, so the crystal may be unstable against one.", "The values with spin–orbit coupling rest on a further run, with no atom moved. All the others leave it out.", "The hull is built from a list of measured and predicted phases of these elements, in the same method. Most of those were relaxed by a learned potential and then loosely by DFT, which in a few left the potential's cell as it was.", "In our tests the cohesive energies of 22 transition metals missed by 0.4 eV per atom on average, and a compound carries its elements' errors in proportion.", "The states at the Fermi level are averaged over about 0.1 eV.", "The formation energy is relative to fcc Cu, rhombohedral Sb and orthorhombic S₈.", "r²SCAN puts Cu's and Ag's filled d levels too high, so such a compound's gap is typically 0.6 to 1.1 eV too narrow, and can close."], "structure": {"cell": {"a": 5.371}, "sites": [["Cu", "3c", 0, 0.5, 0.5], ["Sb", "1a", 0, 0, 0], ["S", "4e", 0.2636, 0.2636, 0.2636]], "relaxed_in": "r²SCAN", "before_relaxation": {"source": "a calculated one from the Alexandria database", "space_group": "P-43m", "cell": {"a": 5.42}, "sites": [["Cu", "3c", 0, 0.5, 0.5], ["Sb", "1a", 0, 0, 0], ["S", "4e", 0.265, 0.265, 0.265]]}}, "values": {"formation_energy_eV_per_atom": -0.308, "energy_above_hull_meV_per_atom": 18, "cohesive_energy_eV_per_atom": 3.56, "band_gap_eV": 0.0, "states_at_fermi_level_per_eV_per_atom": 0.21, "unenhanced_sommerfeld_coefficient_mJ_per_K2_per_mol_of_atoms": 0.49, "density_g_per_cm3": 4.72, "volume_Å3_per_atom": 19.37, "magnetic_order": "none", "formation_energy_with_spin_orbit_eV_per_atom": -0.305, "band_gap_with_spin_orbit_eV": 0.0, "states_at_fermi_level_with_spin_orbit_per_eV_per_atom": 0.21, "dimensions_of_bonding": 3, "is_polar": false, "nearest_neighbours_Å": {"Cu–S": 2.29, "Sb–S": 2.45}, "neighbours": {"Cu": "4 S at 2.29 Å [CuS₄ tetrahedron, angles 104 to 113°]", "Sb": "4 S at 2.45 Å [SbS₄ tetrahedron]", "S": "3 Cu at 2.29 Å and 1 Sb at 2.45 Å"}, "shortest_distances_of_other_pairs_Å": {"Cu–Cu": 3.8, "Cu–Sb": 3.8}, "lowest_mixture_of_other_formulas": [{"formula": "Cu9Sb4S12", "space_group": "R3", "share_of_atoms": 0.781, "formation_energy_eV_per_atom": -0.347, "structure_is_by_analogy": true}, {"formula": "CuS", "space_group": "R-3m", "share_of_atoms": 0.188, "formation_energy_eV_per_atom": -0.293, "structure_is_from": "our own calculations"}, {"formula": "S", "share_of_atoms": 0.031}], "energy_above_that_mixture_meV_per_atom": 18}, "measured": ["Measured on Cu3SbS4 (famatinite, I-42m): band gap 0.74 eV (298 K).", "Measured on Cu3SbS4 (famatinite, I-42m): density 4.52 g/cm³ (given as specific gravity).", "Measured on Cu3SbS4 (famatinite, I-42m): density 4.635 g/cm³ (300 K).", "Measured on Cu3SbS4 (famatinite, I-42m): density 4.687 g/cm³ (299 K, X-ray density).", "Measured on Cu3SbS4 (I-42m): formation enthalpy -0.321 eV/atom (powder, 298 K, EMF).", "Measured on Cu3SbS4 (I-42m): formation enthalpy -248 kJ/mol (powder, 298 K, EMF).", "Measured on Cu3SbS4 (I-42m): formation enthalpy -200 kJ/mol (298 K, EMF).", "Measured on Cu3SbS4 (I-42m): volume 19.55 Å³/atom (diffraction)."], "notes_on_the_results": {"notes": ["Through its 4 S, Cu shares corners with 8 Cu (Cu–S–Cu 112°) and 4 Sb. Through its 4 S, Sb shares corners with 12 Cu.", "The CuS in the mixture lies 8 meV per atom below a measured form, which is in space group P6_3/mmc (COD 9009723).", "Another structure of this formula, a measured one (COD 9011133) in space group I-42m, lies 3 meV per atom below the crystal, which counts as a tie, and has nearly the same volume.", "No lower state came from starting with parallel spins.", "It has no gap, as the valence and conduction bands overlap, by at least 0.55 eV.", "With spin–orbit coupling it has no gap, as the valence and conduction bands overlap by at least 0.51 eV. Without it there is none, as they overlap by at least 0.55 eV. The two overlaps come from different k-points, so a change in them needn't all be the coupling's."]}, "run_times": {"relaxation_and_ground_state": ["The learned potential PET-MAD, first guess at the structure, which DFT may not use (8 atoms): 14 s on 4 vCPUs (Intel Xeon).", "r²SCAN single point, 5 runs (8 atoms): from 10 s (256 k-points, light settings) to 15 s (9×9×9 k-mesh) on 4 vCPUs (AMD EPYC), summing to 65 s.", "r²SCAN relaxation (8 atoms, 256 k-points, 2 steps): 13 s on 4 vCPUs (AMD EPYC).", "r²SCAN single point with band energies, 3 runs (8 atoms, 500 k-points): from 14 s (bands at 14 k-points) to 24 s (bands at 68 k-points) on 4 vCPUs (AMD EPYC), summing to 53 s.", "r²SCAN single point with band energies (8 atoms, 500 k-points, bands at 191 k-points): 11 s on 16 vCPUs (AMD EPYC).", "r²SCAN single point with density of states (8 atoms, 128 k-points, 1,024-point k-mesh for the density of states): 19 s on 4 vCPUs (AMD EPYC).", "r²SCAN+SOC single point with density of states (8 atoms, 128 k-points, 1,024-point k-mesh for the density of states): 16 s on 16 vCPUs (AMD EPYC).", "r²SCAN+SOC single point with band energies (8 atoms, 128 k-points, bands at 10 k-points): 30 s on 4 vCPUs (AMD EPYC).", "Together these used 20 vCPU-minutes."]}}